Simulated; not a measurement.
{"formula": "Ti2RhAuAl2", "space_group": "P-6m2", "property": "Mössbauer parameters", "of": {"nucleus": "197Au"}, "method": {"name": "r²SCAN", "program": "dft", "known_error": "Those of linear gold(I) were 11 to 38% too small, and those of square-planar gold(III) up to 1.9 mm/s off, most of all where the measured one is near zero. These runs use the DFT code's usual PAW data, as the ground state did."}, "notes": ["The hyperfine field rests on the calculated magnetic order, leaves out its orbital and dipolar parts, which can be as large, and isn't given as a value. It has hardly been tested at this nucleus, and may be several times off.", "Spin–orbit coupling is left out, which can move the gradients at and beside Au. In our tests it moved some heavy elements' by next to nothing, and Bi's in Bi₂Se₃ by over half.", "The gradients are those of the magnetic state, whose order, uneven filling of the orbitals or slight distortion can give a site a gradient or an asymmetry that the structure's symmetry forbids.", "The line was fitted to shifts from −1.47 to +2.45 mm/s, so one outside that range may be further off.", "The remaining notes are on the crystal's structure and ground state.", "r²SCAN can give a metal moments that are too large, or that the real one lacks, and can choose the wrong order."], "values": {"sites": {"Au": {"isomer_shift_mm_per_s": null, "quadrupole_splitting_mm_per_s": 2.65, "Vzz_1e21_V_per_m2": 24.9, "asymmetry": 0.05, "Vzz_axis": "along c (towards a neighbouring Al)", "contact_hyperfine_field_T": null}}}, "structure": {"cell": {"a": 4.413, "c": 5.537}, "sites": [["Ti", "2g", 0, 0, 0.2308], ["Rh", "1c", "1/3", "2/3", 0], ["Au", "1f", "2/3", "1/3", 0.5], ["Al", "1d", "1/3", "2/3", 0.5], ["Al", "1e", "2/3", "1/3", 0]], "relaxed_in": "r²SCAN", "starting_structure": "a calculated one from the Open Quantum Materials Database"}, "ground_state": {"method": "r²SCAN", "program": "dft", "energy_above_hull_meV_per_atom": 57, "magnetic_order": "antiferromagnetic"}, "notes_on_the_results": {"notes": ["The parameters are for atoms at rest. Velocities are for the γ ray of 77.3 keV. The splitting has the sign of eQVzz, for the ground level's tabulated quadrupole moment Q of +547 mb (Stone, IAEA, INDC(NDS)-0833, 2021).", "At Au the isomer shift comes out as +5.13 mm/s.", "At Au the calculation gives a contact hyperfine field of zero.", "By Löwdin's projections in the DFT code, Au's d orbitals hold 9.52 electrons, and dxy + dx²−y² − (dxz + dyz)/2 − dz² is −0.03, with z along the axis of Vzz. These counts move charge from anions to cations, so they compare only between sites with like neighbours, and to about 0.03 electron. A positive imbalance makes Vzz more positive, but uneven p orbitals, which aren't counted, often outweigh it.", "The isomer shift is against a source in Pt, from the density at the nucleus by a straight line that is fitted to the measured shifts of 12 sites. It misses those by nearly a fifth of their range, so the shift isn't given as a value."]}, "run_times": {"this_property": ["r²SCAN single point with electric field gradients (12 atoms, 1,080 k-points, spin-polarised): 2.7 min on 16 vCPUs (Intel Xeon).", "r²SCAN single point with electric field gradients on a coarser k-mesh as a check (12 atoms, 540 k-points, spin-polarised): 3.5 min on 4 vCPUs (Intel Xeon).", "r²SCAN single point (12 atoms, 864 k-points, spin-polarised): 65 s on 16 vCPUs (AMD EPYC).", "Together these used 74 vCPU-minutes."]}}